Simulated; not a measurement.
{"formula": "K5AuO2Se", "space_group": "P4/mmm", "property": "relaxed structure and formation energy", "method": {"name": "r²SCAN+rVV10", "program": "dft"}, "notes": ["A learned potential took the relaxation's first steps, and DFT finished it. No distortion of lower symmetry was looked for, except any that an order of spins or orbitals brings, so the crystal may be unstable against one.", "The values with spin–orbit coupling rest on a further run, with no atom moved. All the others leave it out.", "The hull is built from a list of measured and predicted phases of these elements, in the same method. Most of those were relaxed by a learned potential and then loosely by DFT, which in a few left the potential's cell as it was.", "In our tests the cohesive energies of 22 transition metals missed by 0.4 eV per atom on average, and a compound carries its elements' errors in proportion.", "A label such as K1 counts that element's sites, in the structure's order.", "The formation energy is relative to bcc K, fcc Au, O₂ molecules and trigonal Se.", "Our list of phases has no other structure of this formula, so none was compared.", "In our tests on compounds of Rh, Ir, Pd, Pt or Au with oxygen or a halogen, the gap in r²SCAN+rVV10 was typically 30 to 50% narrower than HSE06's, which may itself be too wide.", "With spin–orbit coupling a gap in r²SCAN+rVV10 is usually too narrow, so it needn't be nearer the real one than the gap without."], "values": {"formation_energy_eV_per_atom": -1.227, "energy_above_hull_meV_per_atom": 0, "cohesive_energy_eV_per_atom": 3.1, "band_gap_eV": 1.49, "gap_is_direct": false, "least_direct_gap_eV": 1.6, "density_g_per_cm3": 3.36, "volume_Å3_per_atom": 27.65, "magnetic_order": "none", "formation_energy_with_spin_orbit_eV_per_atom": -1.226, "band_gap_with_spin_orbit_eV": 1.36, "least_direct_gap_with_spin_orbit_eV": 1.54, "dimensions_of_bonding": 3, "is_polar": false, "nearest_neighbours_Å": {"Au–O": 2.0, "K–O": 2.54, "K–Se": 3.46}, "neighbours": {"K1": "2 O at 2.54 Å (180° apart), 8 K at 3.46 Å and 4 Se at 3.70 Å [KO₂Se₄ octahedron, uneven bonds]", "K2": "2 O at 2.63 Å (168° apart), 2 Au at 3.46 Å, 2 K at 3.46 Å and 2 Se at 3.46 Å", "Au": "2 O at 2.00 Å (180° apart)", "O": "1 Au at 2.00 Å and 5 K (1 at 2.54 and 4 at 2.63 Å) [OAuK₅ octahedron, angles 84 to 96°]", "Se": "12 K (8 at 3.46 and 4 at 3.70 Å) [SeK₁₂ cuboctahedron]"}, "lowest_mixture_of_other_formulas": [{"formula": "K3AuO2", "space_group": "P4_12_12", "share_of_atoms": 0.667, "formation_energy_eV_per_atom": -1.182, "structure_is_by_analogy": true}, {"formula": "K2Se", "space_group": "Fm-3m", "share_of_atoms": 0.333, "formation_energy_eV_per_atom": -1.292, "structure_is_from": "the Materials Project"}], "energy_above_that_mixture_meV_per_atom": -8}, "structure": {"cell": {"a": 5.237, "c": 9.073}, "sites": [["K", "1a", 0, 0, 0], ["K", "4i", 0, 0.5, 0.2501], ["Au", "1b", 0, 0, 0.5], ["O", "2g", 0, 0, 0.28], ["Se", "1c", 0.5, 0.5, 0]], "relaxed_in": "r²SCAN+rVV10", "before_relaxation": {"source": "a calculated one from the Open Quantum Materials Database", "space_group": "P4/mmm", "cell": {"a": 5.284, "c": 9.127}, "sites": [["K", "1a", 0, 0, 0], ["K", "4i", 0, 0.5, 0.2494], ["Au", "1b", 0, 0, 0.5], ["O", "2g", 0, 0, 0.2789], ["Se", "1c", 0.5, 0.5, 0]]}}, "notes_on_the_results": {"notes": ["The relaxed crystal is itself among the listed phases, one from OQMD.", "No moments survive from a start with parallel spins.", "The band gap is indirect, from Z to X. The least direct gap lies at X."], "on_the_method": {"known_error": "On compounds with a large volume per atom in our tests, it missed measured formation enthalpies by 0.06 eV per atom and volumes by 1.7% on average. Its competing phases and elements may have used any of our builds. Put on one zero, their energies agreed within 0.13 meV per atom in nine of ten, but about one magnetic run in fifty ended in another state."}}, "run_times": {"relaxation_and_ground_state": ["The learned potential PET-MAD, first guess at the structure, which DFT may not use (9 atoms): 9 s on 4 vCPUs (Intel Xeon).", "r²SCAN+rVV10 single point, 3 runs (9 atoms): from 7 s (36 k-points) to 15 s (36 k-points, spin-polarised) on 4 vCPUs (Intel Xeon), summing to 34 s.", "r²SCAN+rVV10 relaxation (9 atoms, 36 k-points, 5 steps): 22 s on 4 vCPUs (Intel Xeon).", "r²SCAN+rVV10 single point with band energies, 2 runs (9 atoms, 36 k-points): 17 s (bands at 19 k-points) and 26 s (bands at 45 k-points) on 4 vCPUs (Intel Xeon).", "r²SCAN+rVV10+SOC single point with band energies, 2 runs (9 atoms, 36 k-points): 8 s (with a search for the band edges over many further k-points) and 11 s (bands at 12 k-points) on 16 vCPUs (Intel Xeon).", "Together these used 12 vCPU-minutes."]}}